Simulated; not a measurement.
{"material": "amorphous SiO₂/largely crystalline HfO₂ with an oxide layer of 75% V and 25% Dy", "family": "dipole layers between amorphous silica and largely crystalline hafnia", "design": {"dopant": "V", "codopant": "Dy", "share": 25}, "added_cations_1e14_per_cm2": {"Dy": 1.81, "V": 5.44}, "method": "Learned potentials made this structure. NEP89 quenched the two films, and PET-MAD relaxed them, and then, with every mass set to 25 u, melted the middle of the stack at 5000 K, held it at 3200 K for 4.5 ps, cooled it to 1400 K in 9 ps and then to 100 K, and relaxed it. r²SCAN in our DFT code at 500 eV (PAW, Γ point, dipole correction) then relaxed it for up to 12 steps, towards 0.12 eV/Å. Atoms tagged 0 stayed where the potentials put them, and those tagged 2 moved as one body. The undoped stacks' and crystalline oxides' values were calculated beforehand in our DFT code, with the same PAW files. A threshold shift is the vacuum step of a blank, which is the same stack with a layer of HfO₂, less this stack's. The learned potential is poor for open 4f shells, so it melted Y in place of Dy, and only the DFT relaxation tells the two apart. There Dy is trivalent, with its 4f electrons held in the core, so their levels are left out of the gap.", "check_against_measurements": "This method missed its check: for six elements, differences between mean shifts were 0.32 V off, where 0.25 was allowed and predicting no change gives 0.44. That supports a large change's direction, and not its size. The other quantities are unchecked. Measured with Dy alone, in other stacks: about −0.25 V from a 1 nm cap, of which an unknown share reached the interface (Van Elshocht et al., Journal of Vacuum Science and Technology B 27, 209, 2009). No measured shift was compared for V.", "limits": "There is no silicon channel, gate metal or fixed charge, and the layer was put at the interface by hand. The potentials have no explicit long-range electrostatics. PET-MAD's energies favour large dipoles more than r²SCAN's do, so it probably exaggerates differences between layers. The slab's free faces can set its gap. The melt's height is fixed by an assumed volume for each oxide, which the added thickness mostly repeats.", "note": "This is one small glass. Its step scatters from glass to glass by 0.6 to 1.2 V, depending on the layer, so only the mean of many is a prediction. A state's shares are as our DFT code divides it among the atoms, and another division would give other shares.", "caution": "Some of these results are doubtful; see the notes after them.", "zero_of_the_shifts": "The blank only adds HfO₂ to HfO₂, which should shift nothing, yet its vacuum step lies 0.26 ± 0.05 V from that of the stack with no layer, for an unknown cause. So the zero of these shifts is unsure by about that much, and those from the blank were mostly more negative than the measured ones. This layer's mean shift is negative from the blank and positive from the stack with no layer, so the calculation doesn't show which way it moves a threshold.", "threshold_shift_of_all_cells_V": {"mean": -0.246, "standard_error": 0.07, "cells": 124, "mean_from_the_stack_with_no_layer": 0.017}, "r2SCAN": {"vacuum_step_hafnia_less_silica_eV": -1.417, "slab_gap_eV": 2.489, "highest_filled_state_shares": {"O": 0.95, "Si": 0.0, "Hf": 0.05, "V": 0.0, "Dy": 0.0}, "lowest_empty_state_shares": {"O": 0.27, "Si": 0.0, "Hf": 0.01, "V": 0.7, "Dy": 0.0}, "threshold_shift_V": 0.315, "largest_force_left_eV_per_angstrom": 0.108, "dopants": {"Dy": {"effective_coordination_number": 4.64, "oxygen_bond_angstrom": 2.221, "share_of_its_oxygens_on_Si": 0.4, "share_of_its_oxygens_on_Hf": 0.1}, "V": {"effective_coordination_number": 3.71, "oxygen_bond_angstrom": 1.709, "share_of_its_oxygens_on_Si": 0.22, "share_of_its_oxygens_on_Hf": 0.48}}, "Si_O_Si_bridges": 43, "oxygens_on_one_Si": 10, "O_O_bonds": 0}, "structure_from_the_learned_potentials": {"cell_angstrom": [10.5, 10.5, 30.0], "elements": "O Si O Si O O Si Si O Si O Si O O O O Si O O O O Si Si O O O Si O O O O O Si O O O O Si O O O O Si O O Si Si Si O O O Si O O Si O O O O O O Si Si O O O O O Si Si Si Si O O O O O Hf O Hf O Hf O O O O Hf O O O Hf O O O Hf Hf O O O O O Hf O O O Hf O O O O O Hf Hf Hf Hf Hf Hf O O Hf O O O O Hf Hf O Hf O O Hf O Hf O O O O Hf Hf Hf O O O O O O O O O O O O V V V O O O O O O Dy O V O V V O Dy O", "tags": "11000111100000111010100001100110101010001001010000001100100111111111110012121112111122121221121111122122122212211212212221221212222211112212121111111111111111111111111111", "positions_angstrom": [[2.894, 0.667, 13.325], [6.77, 2.74, 11.339], [5.775, 4.204, 5.654], [0.482, 7.724, 6.297], [7.397, 4.171, 7.664], [2.139, 3.317, 9.917], [5.649, 0.08, 10.795], [4.29, 8.401, 11.812], [5.976, 3.855, 12.228], [7.151, 4.893, 6.217], [1.87, 5.605, 8.532], [2.647, 4.184, 8.543], [4.549, 8.046, 6.555], [10.038, 4.964, 7.528], [7.0, 2.79, 9.75], [7.165, 5.588, 10.536], [5.663, 6.078, 10.058], [0.224, 9.252, 5.753], [7.901, 7.715, 9.72], [6.677, 8.81, 7.668], [5.784, 1.483, 11.518], [1.114, 0.074, 6.205], [10.056, 5.0, 5.897], [2.691, 8.866, 8.458], [0.391, 0.531, 7.573], [4.19, 5.533, 13.13], [4.438, 4.347, 12.065], [0.072, 7.45, 7.872], [1.223, 1.496, 5.424], [9.904, 5.919, 9.914], [9.398, 2.848, 14.618], [8.544, 4.627, 5.393], [3.0, 9.843, 9.711], [0.797, 4.043, 5.417], [3.401, 3.172, 12.412], [3.434, 2.932, 5.708], [7.006, 10.195, 10.024], [5.918, 7.465, 7.186], [4.088, 4.281, 7.807], [10.306, 6.548, 5.415], [3.801, 8.086, 13.344], [8.363, 1.619, 7.758], [0.286, 5.98, 8.553], [1.111, 2.026, 11.854], [2.669, 10.062, 6.258], [7.114, 2.969, 16.429], [9.507, 0.617, 8.381], [7.537, 9.067, 9.013], [5.611, 6.534, 8.478], [2.092, 7.518, 6.245], [8.942, 9.605, 8.485], [4.738, 3.371, 6.611], [8.14, 2.654, 12.199], [10.171, 1.548, 9.657], [7.131, 2.637, 8.148], [1.788, 3.089, 7.67], [8.256, 3.742, 17.248], [5.706, 2.26, 7.381], [6.842, 6.506, 6.249], [3.597, 3.937, 16.28], [4.513, 10.444, 9.648], [1.193, 1.938, 10.219], [3.155, 6.59, 13.782], [5.13, 7.312, 10.983], [4.529, 4.922, 10.492], [2.961, 8.865, 11.016], [5.329, 9.606, 12.04], [2.042, 0.602, 9.834], [2.292, 2.11, 12.975], [8.541, 6.547, 10.624], [1.808, 2.898, 6.033], [3.081, 8.616, 6.893], [7.54, 1.383, 16.155], [1.968, 8.913, 24.603], [7.427, 5.746, 19.151], [5.468, 8.911, 24.599], [5.46, 5.464, 20.878], [0.199, 6.653, 20.492], [10.35, 2.884, 19.509], [3.719, 2.514, 24.165], [1.984, 7.809, 20.729], [3.74, 1.197, 20.406], [3.621, 4.814, 19.028], [0.745, 9.421, 14.607], [3.721, 3.983, 22.774], [7.22, 3.982, 22.784], [1.954, 9.046, 19.115], [1.977, 6.47, 24.548], [1.893, 5.252, 20.891], [0.218, 3.986, 22.787], [7.218, 2.509, 24.17], [5.549, 5.588, 17.523], [5.464, 0.117, 21.024], [8.968, 6.469, 24.555], [5.816, 4.346, 19.185], [0.375, 1.268, 20.534], [5.159, 7.901, 20.117], [9.25, 9.552, 16.934], [8.977, 7.895, 20.769], [1.972, 3.662, 24.595], [7.222, 1.257, 22.584], [3.586, 6.538, 20.387], [3.726, 6.511, 22.589], [0.21, 1.26, 22.589], [9.192, 5.251, 20.966], [5.471, 5.1, 23.072], [0.216, 9.232, 22.79], [7.221, 6.51, 22.593], [3.188, 2.219, 18.415], [3.717, 9.231, 22.783], [8.966, 3.661, 24.603], [1.729, 3.864, 19.208], [9.003, 4.368, 19.073], [3.72, 7.762, 24.176], [9.16, 9.317, 19.298], [0.218, 7.765, 24.183], [8.968, 5.102, 23.079], [1.993, 10.48, 20.946], [5.469, 1.218, 24.535], [7.218, 7.762, 24.179], [3.717, 1.256, 22.584], [2.079, 2.482, 20.643], [7.22, 9.229, 22.785], [5.47, 6.467, 24.549], [3.75, 5.904, 17.123], [0.217, 2.514, 24.173], [7.508, 3.212, 19.847], [5.469, 10.345, 23.066], [0.22, 6.512, 22.598], [8.966, 8.913, 24.607], [1.967, 10.349, 23.072], [5.466, 3.659, 24.596], [7.052, 7.111, 20.516], [3.901, 1.126, 15.961], [3.034, 7.254, 18.481], [1.203, 3.577, 17.137], [1.966, 1.222, 24.54], [8.966, 10.349, 23.073], [6.975, 1.325, 20.295], [1.971, 5.102, 23.073], [10.276, 1.576, 16.553], [8.964, 1.218, 24.546], [1.664, 2.654, 14.424], [7.236, 8.732, 19.143], [3.717, 10.052, 19.104], [8.547, 5.082, 13.614], [3.264, 6.762, 15.381], [8.96, 0.218, 20.916], [0.344, 4.869, 15.079], [1.701, 6.493, 13.175], [10.383, 7.332, 15.891], [9.003, 7.095, 12.034], [0.539, 3.339, 15.572], [8.919, 0.791, 17.011], [8.131, 3.522, 13.77], [0.43, 10.475, 19.011], [5.771, 2.896, 17.4], [5.179, 8.83, 17.246], [6.759, 3.502, 14.948], [0.291, 5.358, 18.88], [8.503, 0.916, 18.657], [3.033, 9.826, 14.899], [1.845, 9.193, 16.908], [0.317, 8.89, 16.132], [5.206, 2.579, 20.22], [5.445, 9.366, 18.734], [4.038, 2.457, 16.946], [0.128, 7.996, 18.871], [10.185, 6.606, 13.73], [6.074, 0.462, 18.608]]}, "structure_after_r2SCAN": {"cell_angstrom": [10.5, 10.5, 30.0], "elements": "O Si O Si O O Si Si O Si O Si O O O O Si O O O O Si Si O O O Si O O O O O Si O O O O Si O O O O Si O O Si Si Si O O O Si O O Si O O O O O O Si Si O O O O O Si Si Si Si O O O O O Hf O Hf O Hf O O O O Hf O O O Hf O O O Hf Hf O O O O O Hf O O O Hf O O O O O Hf Hf Hf Hf Hf Hf O O Hf O O O O Hf Hf O Hf O O Hf O Hf O O O O Hf Hf Hf O O O O O O O O O O O O V V V O O O O O O Dy O V O V V O Dy O", "tags": "11000111100000111010100001100110101010001001010000001100100111111111110012121112111122121221121111122122122212211212212221221212222211112212121111111111111111111111111111", "positions_angstrom": [[2.9, 0.441, 13.141], [6.792, 2.573, 11.317], [5.775, 4.204, 5.654], [0.482, 7.724, 6.297], [7.397, 4.171, 7.664], [2.144, 3.314, 9.914], [5.626, -0.028, 10.815], [4.246, 8.286, 11.782], [6.082, 3.738, 12.189], [7.151, 4.893, 6.217], [1.87, 5.605, 8.532], [2.647, 4.184, 8.543], [4.549, 8.046, 6.555], [10.038, 4.964, 7.528], [6.994, 2.73, 9.742], [7.174, 5.558, 10.488], [5.665, 6.003, 10.029], [0.224, 9.252, 5.753], [7.908, 7.734, 9.758], [6.677, 8.81, 7.668], [5.736, 1.385, 11.517], [1.114, 0.074, 6.205], [10.056, 5.0, 5.897], [2.691, 8.866, 8.458], [0.391, 0.531, 7.573], [4.302, 5.356, 13.088], [4.528, 4.184, 12.013], [0.072, 7.45, 7.872], [1.223, 1.496, 5.424], [9.902, 5.914, 9.909], [9.517, 2.512, 14.514], [8.544, 4.627, 5.393], [2.977, 9.806, 9.729], [0.797, 4.043, 5.417], [3.506, 2.993, 12.368], [3.434, 2.932, 5.708], [6.999, 10.17, 10.042], [5.918, 7.465, 7.186], [4.088, 4.281, 7.807], [10.306, 6.548, 5.415], [3.762, 7.889, 13.301], [8.363, 1.619, 7.758], [0.286, 5.98, 8.553], [1.133, 1.995, 11.835], [2.669, 10.062, 6.258], [7.212, 2.586, 16.305], [9.507, 0.617, 8.381], [7.537, 9.067, 9.013], [5.611, 6.534, 8.478], [2.092, 7.518, 6.245], [8.942, 9.605, 8.485], [4.738, 3.371, 6.611], [8.171, 2.338, 12.129], [10.178, 1.543, 9.653], [7.131, 2.637, 8.148], [1.788, 3.089, 7.67], [8.367, 3.33, 17.124], [5.706, 2.26, 7.381], [6.842, 6.506, 6.249], [3.696, 3.528, 16.151], [4.505, 10.353, 9.665], [1.203, 1.928, 10.201], [3.19, 6.344, 13.705], [5.067, 7.201, 10.95], [4.59, 4.788, 10.453], [2.922, 8.794, 11.008], [5.304, 9.47, 12.036], [2.058, 0.593, 9.827], [2.372, 1.932, 12.888], [8.533, 6.524, 10.621], [1.808, 2.898, 6.033], [3.081, 8.616, 6.893], [7.647, 1.013, 16.002], [2.008, 8.454, 24.472], [7.47, 5.302, 19.025], [5.508, 8.452, 24.468], [5.506, 5.014, 20.756], [0.242, 6.234, 20.373], [10.406, 2.462, 19.408], [3.759, 2.054, 24.034], [2.029, 7.371, 20.615], [3.793, 0.741, 20.276], [3.669, 4.39, 18.904], [0.732, 8.994, 14.486], [3.761, 3.524, 22.643], [7.26, 3.522, 22.652], [2.001, 8.616, 18.999], [2.017, 6.011, 24.416], [1.941, 4.806, 20.771], [0.258, 3.526, 22.655], [7.258, 2.05, 24.038], [5.582, 5.158, 17.406], [5.515, -0.34, 20.883], [9.008, 6.01, 24.423], [5.86, 3.91, 19.062], [0.42, 0.827, 20.401], [5.213, 7.452, 20.004], [9.306, 9.185, 16.802], [9.023, 7.459, 20.636], [2.012, 3.202, 24.464], [7.262, 0.797, 22.452], [3.635, 6.104, 20.268], [3.767, 6.052, 22.458], [0.251, 0.8, 22.457], [9.22, 4.815, 20.849], [5.511, 4.641, 22.94], [0.256, 8.772, 22.658], [7.261, 6.05, 22.461], [3.261, 1.796, 18.256], [3.757, 8.772, 22.651], [9.006, 3.201, 24.472], [1.783, 3.448, 19.113], [9.058, 3.936, 18.974], [3.76, 7.303, 24.045], [9.195, 8.883, 19.159], [0.258, 7.305, 24.052], [9.008, 4.642, 22.948], [2.032, 10.027, 20.81], [5.51, 0.758, 24.404], [7.258, 7.302, 24.048], [3.757, 0.797, 22.452], [2.136, 2.021, 20.494], [7.26, 8.769, 22.654], [5.51, 6.008, 24.418], [3.79, 5.496, 17.007], [0.257, 2.054, 24.042], [7.55, 2.767, 19.703], [5.509, 9.886, 22.935], [0.26, 6.053, 22.466], [9.006, 8.453, 24.476], [2.007, 9.889, 22.941], [5.506, 3.2, 24.465], [7.104, 6.659, 20.391], [3.996, 0.736, 15.799], [3.069, 6.828, 18.378], [1.297, 3.277, 17.042], [2.007, 0.762, 24.409], [9.007, 9.889, 22.942], [7.02, 0.888, 20.166], [2.011, 4.642, 22.942], [10.39, 1.223, 16.467], [9.004, 0.759, 24.415], [1.804, 2.354, 14.395], [7.285, 8.273, 19.014], [3.77, 9.604, 18.986], [8.725, 4.758, 13.46], [3.267, 6.423, 15.304], [8.998, -0.232, 20.778], [0.448, 4.547, 14.935], [1.773, 6.188, 13.023], [10.436, 6.926, 15.85], [8.977, 6.976, 12.07], [0.63, 3.035, 15.482], [9.017, 0.437, 16.892], [8.261, 3.216, 13.679], [0.47, 10.053, 18.875], [5.868, 2.485, 17.266], [5.232, 8.346, 17.153], [6.891, 3.198, 14.847], [0.327, 4.945, 18.782], [8.554, 0.517, 18.53], [2.978, 9.588, 14.734], [1.891, 8.841, 16.78], [0.359, 8.493, 16.044], [5.254, 2.123, 20.086], [5.507, 8.921, 18.619], [4.134, 2.05, 16.811], [0.178, 7.576, 18.745], [10.275, 6.369, 13.647], [6.128, 0.021, 18.465]]}, "notes_on_the_results": {"known_limit": "Where our DFT code holds a lanthanide's 4f shell in the core, it uses pslibrary's PAW files with an added f projector. That projector was set by agreement with VASP, so a repeat in VASP isn't wholly independent. "}, "run_times": ["melt and quench of 2 cells with the learned potential PET-MAD, 64 runs (170 atoms): 2,067 to 5,485 s each on 4 vCPUs (AMD EPYC, Intel Xeon).", "r²SCAN relaxation in our DFT code, 127 runs (170 atoms): 118 to 1,572 s each on 16 vCPUs (AMD EPYC, Intel Xeon).", "HSE06 single point in our DFT code, 4 runs (170 atoms): 917 to 1,765 s each on 16 vCPUs (AMD EPYC, Intel Xeon)."]}